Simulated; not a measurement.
{"subject": "A step of wet etching: the Si–N bond of Si(OH)₃–NHSiH₃, attacked in water by water, helped by H₂SO₄, with 3 further water molecules", "context": "The cluster is a free molecule that stands for one site of silicon nitride, with no lattice to hold it. The etchant is met in hot sulfuric acid. Clusters and etchants are crossed systematically, so this needn't be a workable etch, and one step's rate isn't a film's etch rate.", "cluster_smiles": "O[Si:1](O)(O)[NH:2][SiH3]", "etchant_smiles": "[OH2:3].OS(O)(=O)=O", "numbered_atoms": "1 is the centre, 2 leaves it, and 3 or an atom like it attacks. Protons on N, O, S and halogens are free to move, so the names are of the starting forms.", "total_charge": 0, "method": {"search": "A learned potential (OrbMol-v2), with a correction for the solvent that we fitted to DFT, searched at random for the complexes, intermediates and saddles, with protons passing directly or by way of the other molecules. It kept only paths on which the named etchant breaks the named bond, though a water may bind the centre too, and which leave the cluster's other bonds whole. So an attack by another of the molecules, on another bond or on a capping group may be faster. Most of that search ran on a quicker network that we taught to copy the potential, which then refined the lowest. All structures are closed shells, so no path by way of radicals, or of the solid's own electrons and holes, was searched.", "structures_and_vibrations": "B3LYP-D4 in PySCF, in a C-PCM continuum of water with SMD's radii (but at least 2 Å for metals), then converged the lowest candidates, followed each saddle downhill to both its ends by relaxations in short steps, and gave the vibrations, by differences of its forces. Its basis is def2-SVP on H to F, and def2-TZVP on heavier atoms without the main groups' f functions, with diffuse functions on N, chalcogens and halogens. Every structure, vibration and energy here is from DFT or beyond. ", "energies": "Final energies are single points by PySCF, in the def2-TZVPD basis with density fitting, in SMD's continuum of water at 25 °C, with SMD18's radii for Br and I and at least 2 Å for each metal. Elements past Kr have def2's scalar-relativistic core potentials, and there is no other relativity, no spin–orbit coupling and no counterpoise correction. The second continuum is C-PCM, with 1.2 times the van der Waals radii (1.32 Å for H, and at least 2.4 Å for metals) and no surface tensions. The values in a vacuum are on the same structures. There most ions with two or more negative charges don't bind their last electrons, which only the basis holds in. CCSD(T) is a composite estimate of its basis limit in a vacuum, with ωB97M-V's solvation energy added: Hartree–Fock in quadruple zeta, MP2's correlation extrapolated from triple and quadruple zeta (both by PySCF), and Psi4's DLPNO-CCSD(T) less its local MP2 in triple zeta, with its normal cut-offs, but for a tight one on pairs and looser ones on triples. The bases are jun-cc-pV(n+d)Z for H, B to F and Al to Cl, cc-pwCVnZ for the d block, and aug-cc-pwCVnZ less its highest diffuse shell for the heavier p block, with core potentials from Cu on. The d block's outer cores and the heavier p block's d shells are correlated, and other cores are frozen. On 14 small reactions of ours, the local approximation was 0.014 eV (0.6% of their mean size) from canonical CCSD(T) on average, and at most 0.04 eV (3%), and bound every complex a little too weakly.", "charges_and_bond_orders": "Charges, Wiberg's bond orders (both in intrinsic atomic orbitals) and frontier levels are ωB97M-V's in SMD. Atoms are numbered by their lines in that point's own structure, and angles are in degrees.", "free_energies": "A free energy adds to each method's energy the zero-point and thermal terms of a rigid rotor and harmonic oscillator, with Grimme's free-rotor entropy for soft modes, at 1 mol/L. Each state is the lowest arrangement that was found for it, with no symmetry number or entropy of conformers, so values are for one bond. Changes of conformer and of hydrogen bonds, the moves of protons away from an intermediate's centre or within the reactants' and products' complexes, and a metal's uptake of water are all taken to be fast.", "barriers_and_rates": "The barrier is the largest rise in free energy along the path, from the separate reactants, their complex, or any intermediate that is reached before that rise's top. B3LYP-D4, with estimated thermal terms, judges which minima off the path are so reached. But where such a minimum seemed deep enough to raise the barrier, and its way in lay within about 30 kJ/mol of that top, ωB97M-V at 25 °C settles it for all methods. Every method's barrier is along the path that is lowest by ωB97M-V, which needn't be its own lowest. Rates are Eyring's, with no tunnelling or recrossing. The continuum is that of pure water at 25 °C at every temperature, which is a rough stand-in for a hot or concentrated bath, and its own entropy is counted in the energy. Bringing molecules together costs a gas's entropy here, so a barrier from the separate reactants probably grows too fast with temperature, by roughly 15 kJ/mol in 100 K, and these rates give no reliable activation energy."}, "known_errors": "These calculations missed their check against measurements, in every method. On 31 measured rates of molecules in water, ωB97M-V's barriers are 13 kJ/mol (17%) off on average, which is over a hundredfold in rate. It orders 49 of 53 clearly different pairs of molecules' rates rightly, but its differences are about as far off as the measured ones are large. Against 19 etch rates of Si, Ge and their compounds, each taken as one site's barrier, it's 27 kJ/mol (30%) off, and orders only 16 of 21 clear pairs rightly, so it doesn't predict selectivities. Its 22 activation energies are 30 kJ/mol (51%) too low on average. No molecule tested an oxidation, fluoride's attack on Si, or any bond of Si or Ge but Si–O, and nothing tested HfO₂, ZrO₂, a low-k film or any III–V compound but AlN. For Si–N bonds, ωB97M-V's barriers are 38 kJ/mol (40%) too low on average against six etch rates of silicon nitride, and they wrongly make it faster than silica in dilute HF. Water's own path also runs in such a bath, so a barrier above water's doesn't mean that this etchant slows the step. In our own tests, three new searches in place of the one, with an earlier and less thorough way of following them up, moved 102 barriers by 4 kJ/mol (6%) on average, 13 of them by over 10, and by at most 26. Converging and vibrating the structures again in a triple-zeta basis on every atom moved 21 smaller cases' barriers by 1.2 kJ/mol (1.4%) on average, and by at most 4. The forces leave out the grid's response. Adding it, on a finer grid, moved 34 structures' free energies by 0.3 kJ/mol on average (0.4% of a typical barrier), and by at most 3.", "separate_reactants": {"about": "The zero of every level is the cluster alone at 1 mol/L, and the etchant together with its waters at 1 mol/L, each in the continuum. That leaves out the coming together of HSO₄⁻ and H₃O⁺ from a dilute bath, whose free energy is +13 kJ/mol by ωB97M-V at 1 mol/L, from three waters round each.", "cluster": {"centre": "Si2", "centre's_charge": 1.91, "centre's_neighbours": [{"atoms": "Si2–N5", "group": "NH(Si), which leaves", "length_ang": 1.702, "bond_order": 0.78, "charge": -1.22, "hydrogen_bonds_accepted": 0}, {"atoms": "Si2–O1", "group": "OH", "length_ang": 1.643, "bond_order": 0.74, "charge": -0.91, "hydrogen_bonds_accepted": 0, "angle_from_the_leaving_atom": 114}, {"atoms": "Si2–O3", "group": "OH", "length_ang": 1.643, "bond_order": 0.74, "charge": -0.91, "hydrogen_bonds_accepted": 0, "angle_from_the_leaving_atom": 103}, {"atoms": "Si2–O4", "group": "OH", "length_ang": 1.643, "bond_order": 0.74, "charge": -0.91, "hydrogen_bonds_accepted": 0, "angle_from_the_leaving_atom": 115}], "highest_filled_eV": -9.897, "lowest_empty_eV": 0.642}, "etchant_with_its_waters": {"molecules": "HSO₄⁻ + H₃O⁺ + 3 H₂O", "highest_filled_eV": -10.392}}, "mechanism": "associative: the centre takes a new group, and the bond breaks afterwards", "lowest_path_found": [{"point": "the reactants' complex", "molecules": "Si₂H₈NO₃⁺ + HSO₄⁻ + 4 H₂O", "free_energy_at_25_C_kJ_per_mol": {"ωB97M-V": 8.6, "PBE0-D3(BJ)": 2.1, "r²SCAN-D4": 4.0, "LC-ωPBE-D3(BJ)": 5.0, "ωB97M-V in C-PCM": 3.9}, "energy_without_thermal_terms_by_ωB97M-V_kJ_per_mol": -52.3, "centre": "Si2", "centre's_charge": 1.93, "centre's_neighbours": [{"atoms": "Si2–N5", "group": "NH₂(Si), which leaves", "length_ang": 1.826, "bond_order": 0.54, "charge": -0.98, "hydrogen_bonds_accepted": 0}, {"atoms": "Si2–O1", "group": "OH", "length_ang": 1.609, "bond_order": 0.82, "charge": -0.93, "hydrogen_bonds_accepted": 0, "angle_from_the_leaving_atom": 106}, {"atoms": "Si2–O3", "group": "OH", "length_ang": 1.614, "bond_order": 0.8, "charge": -0.91, "hydrogen_bonds_accepted": 1, "angle_from_the_leaving_atom": 106}, {"atoms": "Si2–O4", "group": "OH", "length_ang": 1.619, "bond_order": 0.79, "charge": -0.9, "hydrogen_bonds_accepted": 0, "angle_from_the_leaving_atom": 107}]}, {"point": "saddle 1", "what": "Between the two ends of its descents, Si2–O13 forms.", "unstable_mode_per_cm": "134i", "that_mode_mostly_changes": ["Si2–O13"], "free_energy_at_25_C_kJ_per_mol": {"ωB97M-V": 19.6, "PBE0-D3(BJ)": 24.7, "r²SCAN-D4": 20.5, "LC-ωPBE-D3(BJ)": 22.4, "ωB97M-V in C-PCM": 12.4}, "energy_without_thermal_terms_by_ωB97M-V_kJ_per_mol": -48.8, "centre": "Si2", "centre's_charge": 1.87, "centre's_neighbours": [{"atoms": "Si2–N5", "group": "NH₂(Si), which leaves", "length_ang": 1.873, "bond_order": 0.51, "charge": -0.95, "hydrogen_bonds_accepted": 0}, {"atoms": "Si2–O1", "group": "OH", "length_ang": 1.62, "bond_order": 0.79, "charge": -0.93, "hydrogen_bonds_accepted": 0, "angle_from_the_leaving_atom": 98}, {"atoms": "Si2–O3", "group": "OH", "length_ang": 1.634, "bond_order": 0.77, "charge": -0.9, "hydrogen_bonds_accepted": 0, "angle_from_the_leaving_atom": 95}, {"atoms": "Si2–O4", "group": "OH", "length_ang": 1.629, "bond_order": 0.76, "charge": -0.89, "hydrogen_bonds_accepted": 1, "angle_from_the_leaving_atom": 94}, {"atoms": "Si2–O13", "group": "OH₂", "length_ang": 2.328, "bond_order": 0.21, "charge": -0.73, "hydrogen_bonds_accepted": 0, "angle_from_the_leaving_atom": 178}]}, {"point": "intermediate 1", "what": "an adduct", "molecules": "Si₂H₁₀NO₄⁺ + HSO₄⁻ + 3 H₂O", "free_energy_at_25_C_kJ_per_mol": {"ωB97M-V": 4.7, "PBE0-D3(BJ)": 6.7, "r²SCAN-D4": 3.0, "LC-ωPBE-D3(BJ)": 2.9, "ωB97M-V in C-PCM": -4.5}, "energy_without_thermal_terms_by_ωB97M-V_kJ_per_mol": -65.1, "centre": "Si2", "centre's_charge": 1.86, "centre's_neighbours": [{"atoms": "Si2–N5", "group": "NH₂(Si), which leaves", "length_ang": 1.947, "bond_order": 0.44, "charge": -0.93, "hydrogen_bonds_accepted": 0}, {"atoms": "Si2–O1", "group": "OH", "length_ang": 1.646, "bond_order": 0.74, "charge": -0.92, "hydrogen_bonds_accepted": 0, "angle_from_the_leaving_atom": 88}, {"atoms": "Si2–O3", "group": "OH", "length_ang": 1.653, "bond_order": 0.74, "charge": -0.91, "hydrogen_bonds_accepted": 0, "angle_from_the_leaving_atom": 88}, {"atoms": "Si2–O4", "group": "OH", "length_ang": 1.67, "bond_order": 0.69, "charge": -0.89, "hydrogen_bonds_accepted": 1, "angle_from_the_leaving_atom": 89}, {"atoms": "Si2–O13", "group": "OH₂", "length_ang": 1.867, "bond_order": 0.45, "charge": -0.72, "hydrogen_bonds_accepted": 0, "angle_from_the_leaving_atom": 177}]}, {"point": "saddle 2", "what": "Between the two ends of its descents, Si2–N5 breaks and H24 moves from O3 to O7.", "unstable_mode_per_cm": "567i", "that_mode_mostly_changes": ["O3–H24", "O7–H24"], "free_energy_at_25_C_kJ_per_mol": {"ωB97M-V": 28.2, "PBE0-D3(BJ)": 27.2, "r²SCAN-D4": 19.8, "LC-ωPBE-D3(BJ)": 28.3, "ωB97M-V in C-PCM": 22.2}, "energy_without_thermal_terms_by_ωB97M-V_kJ_per_mol": -38.4, "centre": "Si2", "centre's_charge": 1.88, "centre's_neighbours": [{"atoms": "Si2–N5", "group": "NH₂(Si), which leaves", "length_ang": 2.146, "bond_order": 0.34, "charge": -0.95, "hydrogen_bonds_accepted": 0}, {"atoms": "Si2–O1", "group": "OH", "length_ang": 1.646, "bond_order": 0.73, "charge": -0.94, "hydrogen_bonds_accepted": 0, "angle_from_the_leaving_atom": 88}, {"atoms": "Si2–O3", "group": "OH", "length_ang": 1.784, "bond_order": 0.51, "charge": -0.77, "hydrogen_bonds_accepted": 1, "angle_from_the_leaving_atom": 175}, {"atoms": "Si2–O4", "group": "OH", "length_ang": 1.66, "bond_order": 0.71, "charge": -0.89, "hydrogen_bonds_accepted": 1, "angle_from_the_leaving_atom": 87}, {"atoms": "Si2–O13", "group": "OH", "length_ang": 1.649, "bond_order": 0.75, "charge": -0.9, "hydrogen_bonds_accepted": 0, "angle_from_the_leaving_atom": 89}], "other_changing_bonds": [{"atoms": "O3–H24", "length_ang": 1.211, "bond_order": 0.41}, {"atoms": "O7–H24", "length_ang": 1.208, "bond_order": 0.42}]}, {"point": "the products' complex", "molecules": "SiH₄O₄ + SO₄²⁻ + SiH₆N⁺ + H₃O⁺ + 2 H₂O", "free_energy_at_25_C_kJ_per_mol": {"ωB97M-V": -31.7, "PBE0-D3(BJ)": -37.4, "r²SCAN-D4": -42.5, "LC-ωPBE-D3(BJ)": -33.2, "ωB97M-V in C-PCM": -30.6}, "energy_without_thermal_terms_by_ωB97M-V_kJ_per_mol": -107.2, "centre": "Si2", "centre's_charge": 1.95, "centre's_neighbours": [{"atoms": "Si2–N5", "group": "NH₃(Si), which leaves", "length_ang": 3.801, "bond_order": 0, "charge": -0.78, "hydrogen_bonds_accepted": 0}, {"atoms": "Si2–O1", "group": "OH", "length_ang": 1.632, "bond_order": 0.76, "charge": -0.94, "hydrogen_bonds_accepted": 0}, {"atoms": "Si2–O3", "group": "OH", "length_ang": 1.63, "bond_order": 0.76, "charge": -0.91, "hydrogen_bonds_accepted": 0}, {"atoms": "Si2–O4", "group": "OH", "length_ang": 1.638, "bond_order": 0.74, "charge": -0.92, "hydrogen_bonds_accepted": 1}, {"atoms": "Si2–O7", "group": "OH", "length_ang": 1.648, "bond_order": 0.71, "charge": -0.9, "hydrogen_bonds_accepted": 1}]}], "barrier": {"at_25_C_kJ_per_mol": {"ωB97M-V": 28.2, "PBE0-D3(BJ)": 27.2, "r²SCAN-D4": 20.5, "LC-ωPBE-D3(BJ)": 28.3, "ωB97M-V in C-PCM": 26.7}, "range_over_the_methods_kJ_per_mol": 7.8, "that_range_as_percent_of_ωB97M-V's_barrier": 28, "by_ωB97M-V_it_runs": "from the separate reactants to saddle 2", "its_parts_by_ωB97M-V_kJ_per_mol": {"energy_in_a_vacuum": -123.2, "the_continuum": 84.8, "zero_point_energy": 8.9, "thermal_enthalpy": -3.3, "minus_T_times_entropy": 61.0}, "the_same_rise_by_the_structures'_B3LYP-D4_kJ_per_mol": 37.0}, "rates": [{"celsius": 25, "barrier_by_ωB97M-V_kJ_per_mol": 28.2, "log10_of_the_rate_per_second_with_1_mol_per_L_of_etchant_with_its_parts_together": {"ωB97M-V": 7.9, "PBE0-D3(BJ)": 8.0, "r²SCAN-D4": 9.2, "LC-ωPBE-D3(BJ)": 7.8, "ωB97M-V in C-PCM": 8.1}}, {"celsius": 80, "barrier_by_ωB97M-V_kJ_per_mol": 39.7, "log10_of_the_rate_per_second_with_1_mol_per_L_of_etchant_with_its_parts_together": {"ωB97M-V": 7.0, "PBE0-D3(BJ)": 7.1, "r²SCAN-D4": 8.2, "LC-ωPBE-D3(BJ)": 7.0, "ωB97M-V in C-PCM": 7.9}}, {"celsius": 160, "barrier_by_ωB97M-V_kJ_per_mol": 56.4, "log10_of_the_rate_per_second_with_1_mol_per_L_of_etchant_with_its_parts_together": {"ωB97M-V": 6.2, "PBE0-D3(BJ)": 6.3, "r²SCAN-D4": 7.2, "LC-ωPBE-D3(BJ)": 6.1, "ωB97M-V in C-PCM": 6.9}}], "another_path": {"mechanism": "associative: the centre takes a new group, and the bond breaks afterwards", "points": ["the reactants' complex", "saddle 1", "intermediate 1", {"point": "saddle 3", "what": "Between the two ends of its descents, H29 moves from O14 to O7.", "unstable_mode_per_cm": "501i", "that_mode_mostly_changes": ["O14–H29", "O7–H29"], "free_energy_at_25_C_kJ_per_mol": {"ωB97M-V": 20.3, "PBE0-D3(BJ)": 19.8, "r²SCAN-D4": 13.3, "LC-ωPBE-D3(BJ)": 19.9, "ωB97M-V in C-PCM": 13.0}, "energy_without_thermal_terms_by_ωB97M-V_kJ_per_mol": -48.2, "note": "By ωB97M-V, with the thermal terms, it lies under a neighbouring minimum, and so is no barrier from that side.", "centre": "Si2", "centre's_charge": 1.86, "centre's_neighbours": [{"atoms": "Si2–N5", "group": "NH₂(Si), which leaves", "length_ang": 2.009, "bond_order": 0.41, "charge": -0.94, "hydrogen_bonds_accepted": 0}, {"atoms": "Si2–O1", "group": "OH", "length_ang": 1.664, "bond_order": 0.72, "charge": -0.92, "hydrogen_bonds_accepted": 0, "angle_from_the_leaving_atom": 85}, {"atoms": "Si2–O3", "group": "OH", "length_ang": 1.685, "bond_order": 0.67, "charge": -0.86, "hydrogen_bonds_accepted": 1, "angle_from_the_leaving_atom": 90}, {"atoms": "Si2–O4", "group": "OH", "length_ang": 1.652, "bond_order": 0.73, "charge": -0.92, "hydrogen_bonds_accepted": 0, "angle_from_the_leaving_atom": 85}, {"atoms": "Si2–O14", "group": "OH", "length_ang": 1.775, "bond_order": 0.54, "charge": -0.8, "hydrogen_bonds_accepted": 1, "angle_from_the_leaving_atom": 177}], "other_changing_bonds": [{"atoms": "O7–H29", "length_ang": 1.171, "bond_order": 0.46}, {"atoms": "O14–H29", "length_ang": 1.25, "bond_order": 0.38}]}, {"point": "intermediate 2", "what": "an adduct", "molecules": "Si₂H₉NO₄ + HSO₄⁻ + H₃O⁺ + 2 H₂O", "free_energy_at_25_C_kJ_per_mol": {"ωB97M-V": 22.1, "PBE0-D3(BJ)": 20.3, "r²SCAN-D4": 14.3, "LC-ωPBE-D3(BJ)": 19.9, "ωB97M-V in C-PCM": 22.5}, "energy_without_thermal_terms_by_ωB97M-V_kJ_per_mol": -57.7, "centre": "Si2", "centre's_charge": 1.86, "centre's_neighbours": [{"atoms": "Si2–N5", "group": "NH₂(Si), which leaves", "length_ang": 1.997, "bond_order": 0.41, "charge": -0.93, "hydrogen_bonds_accepted": 0}, {"atoms": "Si2–O1", "group": "OH", "length_ang": 1.683, "bond_order": 0.67, "charge": -0.87, "hydrogen_bonds_accepted": 1, "angle_from_the_leaving_atom": 87}, {"atoms": "Si2–O3", "group": "OH", "length_ang": 1.676, "bond_order": 0.69, "charge": -0.89, "hydrogen_bonds_accepted": 1, "angle_from_the_leaving_atom": 86}, {"atoms": "Si2–O4", "group": "OH", "length_ang": 1.753, "bond_order": 0.58, "charge": -0.86, "hydrogen_bonds_accepted": 1, "angle_from_the_leaving_atom": 177}, {"atoms": "Si2–O7", "group": "OH", "length_ang": 1.666, "bond_order": 0.72, "charge": -0.9, "hydrogen_bonds_accepted": 0, "angle_from_the_leaving_atom": 84}]}, {"point": "saddle 4", "what": "Between the two ends of its descents, Si2–N5 breaks.", "unstable_mode_per_cm": "155i", "that_mode_mostly_changes": ["Si2–N5"], "free_energy_at_25_C_kJ_per_mol": {"ωB97M-V": 29.1, "PBE0-D3(BJ)": 30.5, "r²SCAN-D4": 23.2, "LC-ωPBE-D3(BJ)": 33.0, "ωB97M-V in C-PCM": 24.4}, "energy_without_thermal_terms_by_ωB97M-V_kJ_per_mol": -42.5, "centre": "Si2", "centre's_charge": 1.9, "centre's_neighbours": [{"atoms": "Si2–N5", "group": "NH₂(Si), which leaves", "length_ang": 2.47, "bond_order": 0.2, "charge": -0.98, "hydrogen_bonds_accepted": 0}, {"atoms": "Si2–O1", "group": "OH", "length_ang": 1.653, "bond_order": 0.72, "charge": -0.88, "hydrogen_bonds_accepted": 1, "angle_from_the_leaving_atom": 83}, {"atoms": "Si2–O3", "group": "OH", "length_ang": 1.645, "bond_order": 0.75, "charge": -0.9, "hydrogen_bonds_accepted": 0, "angle_from_the_leaving_atom": 78}, {"atoms": "Si2–O4", "group": "OH", "length_ang": 1.692, "bond_order": 0.65, "charge": -0.87, "hydrogen_bonds_accepted": 1, "angle_from_the_leaving_atom": 178}, {"atoms": "Si2–O7", "group": "OH", "length_ang": 1.651, "bond_order": 0.71, "charge": -0.87, "hydrogen_bonds_accepted": 1, "angle_from_the_leaving_atom": 79}]}, "the products' complex"], "barrier_at_25_C_kJ_per_mol": {"ωB97M-V": 29.1, "PBE0-D3(BJ)": 30.5, "r²SCAN-D4": 23.2, "LC-ωPBE-D3(BJ)": 33.0, "ωB97M-V in C-PCM": 28.9}}, "other_minima": [{"point": "intermediate 3", "what": "an adduct", "molecules": "Si₂H₈NSO₇⁻ + H₃O⁺ + 3 H₂O", "free_energy_at_25_C_kJ_per_mol": {"ωB97M-V": 1.0, "PBE0-D3(BJ)": 0.9, "r²SCAN-D4": -3.9, "LC-ωPBE-D3(BJ)": 0.3, "ωB97M-V in C-PCM": -2.5}, "energy_without_thermal_terms_by_ωB97M-V_kJ_per_mol": -83.3, "centre": "Si2", "centre's_charge": 1.85, "centre's_neighbours": [{"atoms": "Si2–N5", "group": "NH₂(Si), which leaves", "length_ang": 1.958, "bond_order": 0.43, "charge": -0.93, "hydrogen_bonds_accepted": 0}, {"atoms": "Si2–O1", "group": "OH", "length_ang": 1.655, "bond_order": 0.73, "charge": -0.91, "hydrogen_bonds_accepted": 0, "angle_from_the_leaving_atom": 87}, {"atoms": "Si2–O3", "group": "OH", "length_ang": 1.669, "bond_order": 0.69, "charge": -0.88, "hydrogen_bonds_accepted": 1, "angle_from_the_leaving_atom": 87}, {"atoms": "Si2–O4", "group": "OH", "length_ang": 1.666, "bond_order": 0.7, "charge": -0.89, "hydrogen_bonds_accepted": 1, "angle_from_the_leaving_atom": 88}, {"atoms": "Si2–O10", "group": "O(S)", "length_ang": 1.824, "bond_order": 0.5, "charge": -0.95, "hydrogen_bonds_accepted": 0, "angle_from_the_leaving_atom": 177}]}], "ways_into_side_wells": [{"from": "the reactants' complex", "to": "intermediate 3", "point": "saddle 5", "what": "Between the two ends of its descents, Si2–O10 forms.", "unstable_mode_per_cm": "44i", "that_mode_mostly_changes": ["Si2–O10"], "free_energy_at_25_C_kJ_per_mol": {"ωB97M-V": 30.2, "PBE0-D3(BJ)": 25.4, "r²SCAN-D4": 22.3, "LC-ωPBE-D3(BJ)": 27.6, "ωB97M-V in C-PCM": 29.8}, "energy_without_thermal_terms_by_ωB97M-V_kJ_per_mol": -37.6, "centre": "Si2", "centre's_charge": 1.9, "centre's_neighbours": [{"atoms": "Si2–N5", "group": "NH₂(Si), which leaves", "length_ang": 1.837, "bond_order": 0.55, "charge": -0.95, "hydrogen_bonds_accepted": 0}, {"atoms": "Si2–O1", "group": "OH", "length_ang": 1.626, "bond_order": 0.79, "charge": -0.9, "hydrogen_bonds_accepted": 0, "angle_from_the_leaving_atom": 101}, {"atoms": "Si2–O3", "group": "OH", "length_ang": 1.615, "bond_order": 0.79, "charge": -0.91, "hydrogen_bonds_accepted": 1, "angle_from_the_leaving_atom": 102}, {"atoms": "Si2–O4", "group": "OH", "length_ang": 1.612, "bond_order": 0.81, "charge": -0.93, "hydrogen_bonds_accepted": 0, "angle_from_the_leaving_atom": 101}, {"atoms": "Si2–O10", "group": "O(S)", "length_ang": 2.93, "bond_order": 0.06, "charge": -1.05, "hydrogen_bonds_accepted": 1, "angle_from_the_leaving_atom": 167}], "other_imaginary_modes_counted_as_real_per_cm": ["16i"]}], "net_reaction": {"about": "That bond's reaction with the neutral reagent, between separate molecules in the continuum with no explicit water, each at 1 mol/L but for water, which is pure. Against eight measured equilibria, ωB97M-V's net reactions are 28 kJ/mol (109%) too favourable for the four in which HF replaces a borate's OH, and 6 (47%) off on average for the rest.", "smiles": "O + O[Si](O)(O)N[SiH3] >> N[SiH3] + O[Si](O)(O)O", "free_energy_at_25_C_kJ_per_mol": {"ωB97M-V": -37.4, "PBE0-D3(BJ)": -35.2, "r²SCAN-D4": -40.4, "LC-ωPBE-D3(BJ)": -33.6, "CCSD(T)": -36.3, "ωB97M-V in C-PCM": -41.5}, "energy_without_thermal_terms_by_ωB97M-V_kJ_per_mol": -22.4}, "starts_in_the_search": 10252, "series": ["Si–NHSiH₃, with NH₂ or OH on the centre, in which what changes is the number of OH groups on the centre", "Si–NHSiH₃, with OH or F on the centre, in which what changes is the number of F groups on the centre", "Si(OH)–NHSiH₃, with OH or NHSiH₃ on the centre, in which what changes is the number of NHSiH₃ groups on the centre", "Si(OH)₃ bound to N, in which what changes is the group that leaves", "Si(OH)₃ bound to SiH₃ through a bridge, in which what changes is the bridge", "Si(OH)₃–NHSiH₃ with each etchant"], "structures_ang": {"the separate cluster": ["O 0.000 -0.064 -2.437", "Si -0.489 0.270 -0.905", "O 0.130 1.678 -0.326", "O -2.114 0.338 -1.137", "N 0.019 -0.865 0.258", "Si 0.918 -0.615 1.723", "H 0.947 -0.204 -2.588", "H -0.049 2.507 -0.793", "H -2.675 0.465 -0.358", "H -0.240 -1.836 0.075", "H 2.266 -0.049 1.460", "H 1.068 -1.937 2.377", "H 0.219 0.311 2.650"], "the reactants' complex": ["O 0.339 -1.714 -2.129", "Si -0.596 -0.467 -1.728", "O -1.749 -0.737 -0.632", "O -1.172 0.180 -3.096", "N 0.517 0.775 -0.985", "Si 2.111 1.157 -1.796", "O -2.002 1.315 1.303", "O 1.805 -0.219 3.798", "S 0.755 -0.332 2.806", "O 1.272 -0.437 1.425", "O -0.214 -1.396 3.085", "O -0.015 1.040 2.887", "O -1.582 -2.656 1.086", "O -0.926 3.176 -0.457", "O 1.722 -2.697 -0.111", "H 0.874 -2.163 -1.405", "H -1.683 -1.521 0.016", "H -1.966 0.736 -3.091", "H 0.739 0.440 -0.015", "H 1.823 1.362 -3.227", "H 2.611 2.381 -1.142", "H 2.984 -0.005 -1.556", "H -0.399 3.904 -0.092", "H -1.731 2.075 0.739", "H -0.009 1.672 -0.838", "H -0.819 1.099 2.237", "H -1.054 -2.254 1.819", "H -1.041 -3.389 0.754", "H -1.459 3.574 -1.164", "H -2.047 0.564 0.672", "H 1.603 -1.981 0.554", "H 1.310 -3.481 0.284"], "saddle 1": ["O 0.763 -0.511 -1.633", "Si -0.739 -0.693 -1.054", "O -1.739 -1.691 -1.874", "O -1.075 -0.281 0.486", "N -1.470 0.876 -1.769", "Si -3.019 1.509 -1.046", "O 0.665 1.747 1.320", "O 4.396 -1.217 1.697", "S 3.067 -0.846 1.255", "O 2.993 -0.480 -0.165", "O 2.047 -1.860 1.587", "O 2.717 0.446 2.084", "O 0.097 -2.681 -0.177", "O -0.443 -1.474 2.751", "O 0.632 2.804 -1.241", "H 1.572 -0.550 -1.063", "H -1.581 -2.645 -1.816", "H -0.896 -0.852 1.289", "H -1.580 0.756 -2.785", "H -3.889 0.354 -0.763", "H -2.645 2.256 0.167", "H -3.616 2.396 -2.065", "H -0.820 -2.345 2.951", "H 0.782 2.212 0.460", "H -0.738 1.616 -1.671", "H 1.880 0.951 1.732", "H -0.530 -3.173 0.378", "H 0.854 -2.480 0.423", "H 0.496 -1.648 2.523", "H -0.047 1.098 1.130", "H 1.429 2.656 -1.776", "H 0.436 3.750 -1.336"], "intermediate 1": ["O 0.703 0.573 -0.397", "Si -0.799 0.446 -1.056", "O -1.019 -0.173 -2.573", "O -2.066 1.109 -0.193", "N -0.514 2.182 -1.891", "Si 1.112 2.477 -2.644", "O -1.084 2.308 2.139", "O 0.565 -1.774 4.058", "S 0.189 -0.896 2.971", "O 1.257 -0.716 1.970", "O -1.080 -1.258 2.319", "O -0.039 0.506 3.652", "O -1.148 -1.226 -0.303", "O 0.321 -3.139 -1.138", "O 2.415 -2.794 0.523", "H 0.939 0.023 0.382", "H -1.263 -1.107 -2.654", "H -2.706 0.491 0.193", "H -0.682 2.904 -1.178", "H 0.912 3.501 -3.693", "H 1.999 2.983 -1.582", "H 1.589 1.214 -3.232", "H -0.083 -4.011 -1.007", "H -0.409 2.943 1.853", "H -1.259 2.327 -2.583", "H -0.441 1.202 3.010", "H -1.158 -1.271 0.700", "H -0.581 -2.019 -0.634", "H 1.114 -3.114 -0.537", "H -1.467 1.946 1.306", "H 2.632 -3.537 1.107", "H 2.049 -2.100 1.114"], "saddle 2": ["O -0.140 1.586 0.952", "Si -0.768 1.269 -0.535", "O 0.583 1.931 -1.492", "O -0.494 -0.231 -1.193", "N -2.460 0.397 0.455", "Si -3.821 -0.300 -0.482", "O 2.796 1.109 -0.972", "O 0.811 -0.709 2.155", "S 0.450 -2.073 1.731", "O 1.660 -2.612 0.856", "O -0.733 -2.060 0.862", "O 0.367 -3.011 2.830", "O -1.773 2.409 -1.176", "O 3.071 0.834 1.641", "O 1.945 -1.396 -1.469", "H 0.133 0.809 1.487", "H 0.582 2.893 -1.611", "H -0.736 -0.990 -0.621", "H -2.057 -0.334 1.059", "H -4.358 0.784 -1.332", "H -4.863 -0.799 0.442", "H -3.273 -1.403 -1.295", "H 2.720 0.160 -1.250", "H 1.702 1.558 -1.216", "H 2.924 1.063 0.027", "H 1.759 -2.134 -0.032", "H -2.669 2.525 -0.832", "H 3.898 0.383 1.870", "H 2.356 0.205 1.880", "H -2.796 1.114 1.109", "H 1.058 -0.990 -1.629", "H 2.125 -1.986 -2.217"], "the products' complex": ["O -0.002 -2.844 -0.699", "Si -1.328 -1.894 -0.752", "O -2.558 -2.720 -1.434", "O -1.072 -0.585 -1.703", "N 1.798 -0.199 -2.094", "Si 2.461 1.505 -2.201", "O -1.736 -1.416 0.771", "O 1.938 -1.309 0.433", "S 1.617 -0.263 1.460", "O 1.337 1.013 0.747", "O 2.729 -0.105 2.399", "O 0.383 -0.706 2.194", "O -2.692 0.945 1.414", "O -0.993 1.748 -0.316", "O -1.276 0.970 3.509", "H 0.774 -2.433 -0.243", "H -2.801 -3.585 -1.073", "H -1.152 0.314 -1.294", "H 1.964 -0.629 -1.146", "H 3.650 1.541 -1.333", "H 2.814 1.684 -3.623", "H 1.389 2.422 -1.788", "H -0.949 -1.211 1.360", "H 0.768 -0.256 -2.227", "H 2.219 -0.832 -2.787", "H -2.098 1.424 0.731", "H -2.550 -0.020 1.160", "H -2.180 1.036 2.319", "H -0.109 1.538 0.099", "H -0.922 2.627 -0.718", "H -0.871 1.829 3.710", "H -0.551 0.410 3.126"], "saddle 3": ["O -0.402 2.114 -1.847", "Si 0.407 0.911 -1.029", "O 1.621 1.300 0.073", "O 0.232 -0.671 -1.472", "N 1.724 1.022 -2.542", "Si 1.190 0.276 -4.101", "O -2.734 -0.516 0.488", "O 2.294 0.068 2.315", "S 1.039 -0.583 3.045", "O 1.471 -0.749 4.416", "O 0.751 -1.843 2.361", "O -0.054 0.394 2.879", "O -0.954 -2.454 0.289", "O -0.783 0.892 0.288", "O -2.774 -0.255 3.113", "H -1.192 2.440 -1.391", "H 2.483 1.590 -0.258", "H -0.252 -1.290 -0.881", "H 2.597 0.562 -2.254", "H -0.270 0.416 -4.238", "H 1.876 1.013 -5.188", "H 1.621 -1.133 -4.087", "H -2.904 -0.421 1.476", "H -2.279 -1.398 0.396", "H 2.028 0.504 1.446", "H 1.975 2.007 -2.686", "H -0.977 -3.410 0.133", "H -0.368 -2.307 1.068", "H -1.826 0.203 0.317", "H -0.454 0.827 1.215", "H -3.261 0.496 3.486", "H -1.826 -0.003 3.167"], "intermediate 2": ["O -0.120 -0.600 0.750", "Si 0.687 0.780 1.275", "O 0.738 2.057 0.191", "O 2.285 0.231 0.808", "N -1.107 1.487 1.792", "Si -1.925 0.731 3.217", "O 1.033 0.944 2.897", "O 1.151 -1.993 -1.347", "S 1.972 -1.269 -2.340", "O 3.060 -0.482 -1.511", "O 1.183 -0.277 -3.075", "O 2.729 -2.147 -3.213", "O -0.814 1.336 -2.095", "O -1.435 -2.669 -2.094", "O -2.108 -0.501 -0.915", "H 0.419 -1.184 0.172", "H 1.593 2.175 -0.250", "H 2.682 -0.449 1.373", "H -1.721 1.466 0.969", "H -1.539 -0.688 3.298", "H -1.515 1.488 4.414", "H -3.383 0.856 2.997", "H 1.938 0.737 3.172", "H -1.451 -0.585 -0.146", "H -0.473 -2.548 -1.915", "H 2.712 -0.164 -0.592", "H -0.973 2.489 1.980", "H -0.365 1.758 -1.330", "H -1.522 -2.679 -3.060", "H -0.100 0.787 -2.501", "H -1.679 0.274 -1.464", "H -1.952 -1.361 -1.457"], "saddle 4": ["O 0.323 2.378 0.291", "Si 0.533 1.047 1.247", "O 0.548 1.290 2.874", "O 2.166 0.762 0.906", "N -1.865 1.386 1.734", "Si -2.636 -0.026 2.457", "O -0.102 -0.365 0.673", "O 1.364 -2.051 -0.904", "S 2.563 -1.557 -1.614", "O 3.508 -0.974 -0.483", "O 2.236 -0.453 -2.517", "O 3.342 -2.610 -2.230", "O 0.128 1.333 -2.396", "O -0.929 -2.528 -2.369", "O -1.630 -0.244 -1.485", "H -0.476 2.914 0.396", "H 1.406 1.137 3.301", "H 2.760 1.523 0.998", "H -2.336 1.676 0.871", "H -2.979 -0.962 1.366", "H -1.707 -0.655 3.420", "H -3.880 0.349 3.179", "H 0.510 -0.994 0.215", "H -1.226 -0.298 -0.568", "H -0.077 -2.537 -1.874", "H 3.000 -0.296 0.076", "H -1.862 2.202 2.353", "H 0.281 1.862 -1.585", "H -1.442 -3.276 -2.025", "H 0.906 0.730 -2.451", "H -0.978 0.417 -1.965", "H -1.450 -1.178 -1.890"], "intermediate 3": ["O -0.665 -2.768 1.502", "Si -0.349 -1.366 0.681", "O 1.202 -0.763 0.560", "O -1.601 -0.408 0.139", "N -0.465 -0.441 2.403", "Si 0.932 -0.617 3.547", "O 1.433 1.999 0.208", "O -0.019 -2.974 -3.179", "S -0.027 -1.800 -2.328", "O -0.226 -2.310 -0.875", "O 1.270 -1.084 -2.339", "O -1.149 -0.884 -2.605", "O -0.999 1.932 -2.711", "O 1.477 1.536 -2.292", "O -1.315 2.326 0.027", "H -0.684 -3.569 0.959", "H 1.657 -0.970 -0.276", "H -1.801 -0.518 -0.812", "H -1.334 -0.748 2.857", "H 1.898 0.445 3.212", "H 0.394 -0.429 4.911", "H 1.501 -1.966 3.391", "H 0.504 1.800 -2.542", "H 1.436 1.061 0.503", "H -0.614 0.560 2.217", "H 0.485 2.262 0.278", "H -1.256 2.196 -1.797", "H -1.194 0.970 -2.748", "H 1.460 0.528 -2.336", "H 1.543 1.766 -1.278", "H -1.955 2.853 0.529", "H -1.541 1.381 0.194"], "saddle 5": ["O 0.256 -2.761 1.467", "Si 0.042 -1.151 1.390", "O 1.349 -0.277 1.019", "O -1.344 -0.617 0.764", "N -0.207 -0.733 3.162", "Si -1.026 0.875 3.576", "O 1.111 2.354 0.163", "O -0.655 -2.344 -3.536", "S -0.311 -1.560 -2.349", "O 0.212 -2.402 -1.254", "O 0.749 -0.542 -2.706", "O -1.516 -0.817 -1.844", "O -2.171 1.757 -2.366", "O 0.387 1.944 -2.256", "O 2.892 -0.648 -1.020", "H 0.276 -3.178 0.584", "H 1.984 -0.503 0.259", "H -1.476 -0.661 -0.231", "H 0.708 -0.773 3.637", "H -2.462 0.662 3.333", "H -0.713 1.109 4.997", "H -0.419 1.877 2.685", "H -0.631 2.030 -2.319", "H 1.175 1.459 0.571", "H -0.748 -1.493 3.606", "H 0.434 2.821 0.678", "H -2.556 1.905 -3.244", "H -2.079 0.776 -2.273", "H 0.560 0.944 -2.433", "H 0.660 2.133 -1.280", "H 3.328 -1.513 -1.062", "H 2.190 -0.673 -1.717"]}, "run_times": ["search by a learned potential (OrbMol-v2) plus a model of solvation (32 atoms): 930 s on 32 vCPUs (AMD EPYC).", "convergence of saddles, with the descents to their ends, by B3LYP-D4 in C-PCM water, in PySCF, 5 runs (32 atoms): 773 to 1,085 s each on 16 vCPUs (AMD EPYC).", "relaxation of the lowest candidates by B3LYP-D4 in C-PCM water, in PySCF, 6 runs (32 atoms): 526 to 801 s each on 16 vCPUs (AMD EPYC).", "vibrations by B3LYP-D4 in C-PCM water, in PySCF, 11 runs (32 atoms): 837 to 1,315 s each on 32 vCPUs (AMD EPYC, Intel Xeon).", "def2-TZVPD single points in PySCF, in four functionals in SMD water, and in ωB97M-V also in C-PCM and a vacuum, 11 runs (32 atoms): 907 to 1,278 s each on 8 vCPUs (AMD EPYC, Intel Xeon).", "search by a learned potential (OrbMol-v2) plus a model of solvation, 4 runs (13 to 19 atoms): 157 to 861 s each on 16 vCPUs (AMD EPYC, Intel Xeon).", "relaxation of the lowest candidates by B3LYP-D4 in C-PCM water, in PySCF, 4 runs (3 to 13 atoms): 17 to 172 s each on 4 vCPUs (AMD EPYC).", "vibrations by B3LYP-D4 in C-PCM water, in PySCF, 4 runs (3 to 13 atoms): 7 to 272 s each on 4 vCPUs (AMD EPYC).", "relaxation of the lowest candidates by B3LYP-D4 in C-PCM water, in PySCF, 5 runs (19 atoms): 45 to 257 s each on 8 vCPUs (AMD EPYC, Intel Xeon).", "vibrations by B3LYP-D4 in C-PCM water, in PySCF, 2 runs (19 atoms): 285 to 289 s each on 16 vCPUs (AMD EPYC).", "def2-TZVPD single points in PySCF, in four functionals in SMD water, and in ωB97M-V also in C-PCM and a vacuum, 6 runs (3 to 19 atoms): 18 to 409 s each on 4 vCPUs (AMD EPYC, Intel Xeon).", "search by a learned potential (OrbMol-v2) plus a model of solvation, 3 runs (3 to 9 atoms): 10 to 208 s each on 4 vCPUs (AMD EPYC)."]}